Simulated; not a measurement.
{"formula": "Na2SnGeCl6", "space_group": "R3", "property": "Mössbauer parameters", "of": {"nucleus": "119Sn"}, "method": {"name": "r²SCAN+rVV10", "program": "dft", "known_error": "In our tests its isomer shifts missed 27 measured ones by 0.12 mm/s on average, and its splittings were typically a quarter off, and too large for tin(II)."}, "notes": ["The parameters are for atoms at rest. Velocities are for the γ ray of 23.87 keV. The splitting has the sign of eQVzz, for the excited level's tabulated quadrupole moment Q of −132 mb (Stone, IAEA, INDC(NDS)-0833, 2021).", "The isomer shift is against CaSnO₃ or SnO₂, from the density at the nucleus by a straight line that is fitted to the measured shifts of 27 sites. How well it ranks similar crystals hasn't been tested.", "Spin–orbit coupling is left out, which can move the gradients at and beside Sn. In our tests it moved some heavy elements' by next to nothing, and Bi's in Bi₂Se₃ by over half.", "The remaining notes are on the crystal's structure and ground state.", "The gap of a halide in r²SCAN+rVV10 is typically 25 to 35% too narrow, by our tests."], "values": {"sites": {"Sn": {"isomer_shift_mm_per_s": 3.79, "quadrupole_splitting_mm_per_s": 1.12, "Vzz_1e21_V_per_m2": -13.5, "asymmetry": 0, "Vzz_axis": "along c"}}}, "structure": {"cell": {"a": 7.209, "c": 18.879}, "sites": [["Na", "3a", 0, 0, 0], ["Na", "3a", 0, 0, 0.4902], ["Sn", "3a", 0, 0, 0.1873], ["Ge", "3a", 0, 0, 0.6745], ["Cl", "9b", 0.0216, 0.293, 0.1026], ["Cl", "9b", 0.0497, 0.7563, 0.6007]], "relaxed_in": "r²SCAN+rVV10", "starting_structure": "a calculated one from the Alexandria database"}, "ground_state": {"method": "r²SCAN+rVV10", "program": "dft", "energy_above_hull_meV_per_atom": 31, "magnetic_order": "none"}, "notes_on_the_results": {"notes": ["By Löwdin's projections, Sn's valence shell holds 1.87 s and 1.41 p electrons, of which the p orbital along the axis of Vzz holds 0.57 electrons, and the two across it 0.42 each on average. These counts move charge from anions to cations, so they compare only between sites with like neighbours, and to about 0.03 electron. In our tests an imbalance of under 0.2 electron followed the gradient poorly. In a few test crystals an s electron was worth about +3.6 mm/s of shift, and a p electron −0.4."]}, "run_times": {"this_property": ["r²SCAN+rVV10 single point with electric field gradients (10 atoms, 5×5×5 k-mesh): 46 s on 4 vCPUs (Intel Xeon).", "r²SCAN+rVV10 single point (10 atoms, 5×5×5 k-mesh): 56 s on 4 vCPUs (Intel Xeon).", "Together these used 6.8 vCPU-minutes."]}}